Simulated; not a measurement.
{"formula": "Ca2Au4Zn3", "space_group": "Cmce", "property": "optical response and colour of a metal", "method": {"name": "r²SCAN", "program": "dft", "known_error": "In our tests on 21 metals, its reflectance near 633 nm missed the measured one by 4 percentage points in the median, but by 19 to 28 in copper, TiN and AuAl₂, and in an earlier test by 38 in VN."}, "notes": ["The spectrum is that of independent particles, without local fields or spin–orbit coupling. The free electrons' damping isn't calculated, but taken as 0.1 eV. The transitions between bands are smeared by 0.1 eV, and their lifetimes, which would smooth peaks and dips, are left out.", "A reflectance is a flat surface's at normal incidence, and the colour is that of its mirror reflection in daylight. They and ε are means over polarisations. The film is free-standing and has that mean ε, and the sunlight is AM1.5G. The sphere is far smaller than the wavelength, and a value for a range is a mean over photon energy.", "r²SCAN puts the filled d bands of Au too high, so any transitions from them begin too low, in a true metal by some tenths of an eV.", "The lowest plasmon is taken as the first energy at which ε₁ rises through zero with an ε₂ under 2, or under 5 if that zero is sharp. The strongest peak of energy loss can lie far higher. Over 8 eV ε₁ often grazes zero, so the plasmon can be many eV wide, and another zero could have counted. Its energy hasn't been tested against measurement."], "values": {"unscreened_plasma_energy_of_free_electrons_eV": 4.39, "least_unscreened_plasma_energy_over_polarisations_eV": 3.53, "polarisation_of_plasmon_and_onset": "along c", "lowest_plasmon_eV": 8.69, "interband_onset_eV": null, "reflectance_percent": {"450 nm": 68, "550 nm": 72, "633 nm": 75, "650 nm": 75}, "permittivity_at_633_nm": {"ε1": -16, "ε2": 14}, "interband_ε2": {"0.5 eV": 152, "0.75 eV": 76, "1 eV": 44, "1.25 eV": 30, "1.5 eV": 23, "2 eV": 13, "3 eV": 5.4, "5 eV": 4.7}, "plasmonic_quality_−ε1/ε2_at_633_nm": 1.2, "colour_CIELAB": {"L*": 88, "a*": 0, "b*": 3, "C*": 3}, "sunlight_absorbed_by_an_opaque_piece_percent": 25, "daylight_through_a_10_nm_film_percent": 30, "width_of_hyperbolic_range_eV": 0.0, "absorption_of_a_small_sphere_in_water_um2_per_um3": {"400 to 700 nm": 22, "700 to 1350 nm": 3.2}, "mean_interband_ε2_from_800_to_2500_nm": 56}, "structure": {"cell": {"a": 5.77, "b": 15.448, "c": 7.808}, "sites": [["Ca", "8f", 0, 0.1113, 0.4104], ["Au", "8e", 0.25, 0.4445, 0.25], ["Au", "8f", 0, 0.1839, 0.0256], ["Zn", "4a", 0, 0, 0], ["Zn", "8e", 0.25, 0.2725, 0.25]], "relaxed_in": "r²SCAN", "starting_structure": "a calculated one from the Alexandria database"}, "ground_state": {"method": "r²SCAN", "program": "dft", "energy_above_hull_meV_per_atom": 6, "magnetic_order": "none"}, "notes_on_the_results": {"notes": ["The free electrons' plasma energy is 4.39 eV (4.2 along a, 3.5 along b and 5.3 along c). The plasmon is given for light polarised along c, where the crystal conducts best. That polarisation's ε₁ first rises through zero at 4.20 eV, but with an ε₂ of 3.5 that is too damped to count as a plasmon. With such a loss a zero counts only if its width is under a fifth of its energy, and this one's width is 2.29 eV. The lowest zero that is sharp, or has little loss, is the plasmon at 8.69 eV.", "Up to 8 eV, the mean ε₂ of the transitions between bands has a local peak of 5.1 at 4.8 eV. For light polarised along c, the ε₂ of the transitions between bands is already over 1 at 0.3 eV, the lowest energy that is looked at, so no onset is given. A clear window, in which it stays under 1 just above the plasmon, is looked for only where the plasmon lies under 5 eV.", "At 633 nm, depending on the polarisation, it reflects 75% along a, 72% along b and 78% along c, a contrast of 7 points by the unrounded values.", "Between 0.5 and 5 eV, a small sphere of it in water absorbs with its most prominent peak at 3.65 eV, where its cross-section for each volume is 97 μm² per μm³ and ε is −2.8 + 3.2i. The sphere's plasmon needs ε₁ near −3.5 and a small ε₂.", "From 4.20 eV to 4.91 eV, ε₁ is negative for one polarisation and positive for another, and that is the widest of several such stretches. But to count as hyperbolic it has to be larger in size than ε₂ in both, and no such range is 0.05 eV wide. Within that stretch it comes nearest at 4.44 eV, where ε is −1.1 + 4.6i along a, 0.14 + 4.9i along b and 0.56 + 4.3i along c."]}, "run_times": {"this_property": ["r²SCAN single point with independent-particle optics (18 atoms, 160 k-points, 80-point k-mesh for the optics, 254 bands, k·p interpolation between the k-points): 59 s on 16 vCPUs (AMD EPYC)."]}}